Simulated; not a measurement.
{"formula": "Li2TlSbBr6", "space_group": "R-3", "property": "relaxed structure and formation energy", "method": {"name": "r²SCAN+rVV10", "program": "our DFT code"}, "notes": ["A learned potential took the relaxation's first steps, and DFT finished it. No distortion of lower symmetry was looked for, except any that an order of spins or orbitals brings, so the crystal may be unstable against one.", "The values with spin–orbit coupling rest on a further run, with no atom moved. All the others leave it out. In our tests on six compounds, our DFT code and VASP differed by 0.01 eV per atom on average in the coupling's effect on the formation energy.", "The hull is built from a list of measured and predicted phases of these elements, in the same method. Most of those were relaxed by a learned potential and then loosely by DFT, which in a few left the potential's cell as it was.", "Without spin–orbit coupling, which lowers free atoms of Tl, Pb, Bi and Po, the cohesive energy is too high.", "The formation energy is relative to bcc Li, hcp Tl, rhombohedral Sb and solid Br₂.", "Our list of phases has no other structure of this formula, so none was compared.", "Without spin–orbit coupling, the gap in r²SCAN+rVV10 of a halide of Tl or Pb is typically about 10% too narrow.", "With spin–orbit coupling a gap in r²SCAN+rVV10 is usually too narrow, so it needn't be nearer the real one than the gap without."], "structure": {"cell": {"a": 6.871, "c": 23.375}, "sites": [["Li", "6c", 0, 0, 0.1687], ["Tl", "3a", 0, 0, 0], ["Sb", "3b", 0, 0, 0.5], ["Br", "18f", 0.0056, 0.3421, 0.4332]], "relaxed_in": "r²SCAN+rVV10", "before_relaxation": {"source": "a calculated one from the Alexandria database", "space_group": "R-3", "cell": {"a": 7.001, "c": 23.932}, "sites": [["Li", "6c", 0, 0, 0.1694], ["Tl", "3a", 0, 0, 0], ["Sb", "3b", 0, 0, 0.5], ["Br", "18f", 0.0011, 0.3384, 0.4348]]}}, "values": {"formation_energy_eV_per_atom": -1.126, "energy_above_hull_meV_per_atom": 35, "cohesive_energy_eV_per_atom": 2.85, "band_gap_eV": 2.56, "gap_is_direct": false, "least_direct_gap_eV": 2.64, "density_g_per_cm3": 4.27, "volume_Å3_per_atom": 31.86, "magnetic_order": "none", "formation_energy_with_spin_orbit_eV_per_atom": -1.103, "band_gap_with_spin_orbit_eV": 2.22, "least_direct_gap_with_spin_orbit_eV": 2.22, "dimensions_of_bonding": 3, "is_polar": false, "nearest_neighbours_Å": {"Li–Br": 2.7, "Sb–Br": 2.81, "Tl–Br": 3.28}, "neighbours": {"Li": "6 Br (3 at 2.70 and 3 at 2.81 Å) [LiBr₆ octahedron]", "Tl": "6 Br at 3.28 Å", "Sb": "6 Br at 2.81 Å [SbBr₆ octahedron]", "Br": "2 Li at 2.70 and 2.81 Å, 1 Sb at 2.81 Å and 1 Tl at 3.28 Å"}, "shortest_distances_of_other_pairs_Å": {"Li–Tl": 3.94, "Li–Sb": 3.97, "Li–Li": 3.97}, "lowest_mixture_of_other_formulas": [{"formula": "Tl3Sb2Br9", "space_group": "P2_1/c", "share_of_atoms": 0.467, "formation_energy_eV_per_atom": -0.811, "structure_is_by_analogy": true}, {"formula": "LiBr", "space_group": "Fm-3m", "share_of_atoms": 0.4, "formation_energy_eV_per_atom": -1.736, "structure_is_from": "the Materials Project"}, {"formula": "SbBr3", "space_group": "Pnma", "share_of_atoms": 0.133, "formation_energy_eV_per_atom": -0.663, "structure_is_from": "the Materials Project"}], "energy_above_that_mixture_meV_per_atom": 35}, "notes_on_the_results": {"notes": ["Through its 6 Br, Li shares a face with 1 Tl, edges with 3 Li and 3 Sb, and corners with 3 Tl. Through its 6 Br, Tl shares faces with 2 Li, and corners with 6 Li and 6 Sb. Through its 6 Br, Sb shares edges with 6 Li, and corners with 6 Tl.", "No moments survive from a start with parallel spins.", "The band gap is indirect, from Γ to the zone-boundary point k = (0, 0.5, 1). The least direct gap lies at Γ. Here k is in the reciprocal axes of the conventional cell."], "on_the_method": {"known_error": "On compounds with a large volume per atom in our tests, it missed measured formation enthalpies by 0.06 eV per atom and volumes by 1.7% on average. Its competing phases and elements may have used any of our builds. Put on one zero, their energies agreed within 0.13 meV per atom in nine of ten, but about one magnetic run in fifty ended in another state."}}, "run_times": {"relaxation_and_ground_state": ["The learned potential PET-MAD, first guess at the structure, which DFT may not use (10 atoms): 12 s on 4 vCPUs (AMD EPYC).", "Our DFT code, r²SCAN+rVV10 single point, 2 runs (10 atoms): 6 s (25 k-points) and 16 s (32 k-points, spin-polarised) on 4 vCPUs (Intel Xeon).", "Our DFT code, r²SCAN+rVV10 relaxation (10 atoms, 32 k-points, 6 steps): 23 s on 4 vCPUs (Intel Xeon).", "Our DFT code, r²SCAN+rVV10 relaxation (10 atoms, 196 k-points, 2 steps): 12 s on 16 vCPUs (Intel Xeon).", "Our DFT code, r²SCAN+rVV10 single point with band energies (10 atoms, 32 k-points, bands at 51 k-points): 7 s on 16 vCPUs (Intel Xeon).", "Our DFT code, r²SCAN+rVV10 single point with band energies (10 atoms, 32 k-points, bands at 25 k-points): 13 s on 4 vCPUs (Intel Xeon).", "Our DFT code, r²SCAN+rVV10+SOC single point with band energies, 2 runs (10 atoms, 25 k-points): 7 s (with a search for the band edges over many further k-points) and 9 s (bands at 8 k-points) on 16 vCPUs (Intel Xeon).", "Together these used 14 vCPU-minutes."]}}